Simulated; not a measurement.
{"formula": "C24H34N4NiS4", "space_group": "P-1", "property": "Bader charges", "method": {"name": "r²SCAN+rVV10, with Bader's analysis of the density", "program": "our DFT code", "known_error": "In our tests on over 100 crystals, our DFT code's and VASP's mean charges of an element differed by 0.01 e in the median, and by about 0.3 e at most, in perchlorates, where our DFT code's match a calculation with all the electrons."}, "notes": ["Sites are numbered by element in the order of the structure's list, and are given only where an element's atoms differ by 0.05 e or more.", "A Bader charge is not an oxidation state: in a salt it's usually smaller, and in an alloy it also counts how the atoms share the space.", "Our own script averages the atoms' charges, and gives any maximum of the density on a bond between two like atoms of a non-metal or metalloid to those atoms."], "caution": "The crystal's structure or ground state is in some doubt; see the notes after the results.", "values": {"mean_charges_e": {"N": -1.18, "H": 0.04, "Ni": 0.56, "C": 0.13, "S": -0.09}, "charges_of_unlike_sites_e": {"N1": -1.28, "N2": -1.08, "H1": 0.04, "H2": 0.04, "H3": 0.0, "H4": 0.04, "H5": 0.01, "H6": 0.01, "H7": 0.06, "H8": 0.03, "H9": 0.05, "H10": 0.04, "H11": -0.01, "H12": 0.02, "H13": 0.08, "H14": 0.09, "H15": 0.05, "H16": 0.01, "H17": 0.07, "C1": -0.04, "C2": -0.04, "C3": 0.19, "C4": 0.33, "C5": -0.05, "C6": 0.32, "C7": 0.32, "C8": -0.03, "C9": -0.04, "C10": 0.36, "C11": -0.04, "C12": 0.33}, "mean_basin_volumes_Å3": {"N": 10.8, "H": 6.8, "Ni": 14.2, "C": 9.7, "S": 28.3}}, "structure": {"cell": {"a": 6.554, "b": 10.244, "c": 10.429, "alpha": 77.07, "beta": 73.59, "gamma": 78.03}, "sites": [["N", "2i", 0.3394, 0.0861, 0.2259], ["N", "2i", 0.4619, 0.7855, 0.489], ["H", "2i", -0.0138, 0.5572, 0.2385], ["H", "2i", 0.092, 0.3127, 0.2292], ["H", "2i", 0.1236, 0.8175, 0.5601], ["H", "2i", 0.1617, -0.0034, 0.4118], ["H", "2i", 0.2081, 0.2921, 0.5554], ["H", "2i", 0.2257, 0.6838, 0.4643], ["H", "2i", 0.2653, 0.7033, 0.1905], ["H", "2i", 0.2577, 0.6624, 0.6319], ["H", "2i", 0.2432, 0.6407, 0.8783], ["H", "2i", 0.3736, 0.3982, 0.4286], ["H", "2i", 0.369, 0.3853, 0.6023], ["H", "2i", 0.3573, 0.1052, 0.6814], ["H", "2i", 0.3631, 0.8683, 0.7845], ["H", "2i", 0.378, 0.0727, 0.4196], ["H", "2i", 0.3482, 0.3961, 0.8688], ["H", "2i", 0.4427, 0.8254, 0.284], ["H", "2i", 0.4303, 0.8375, 0.9412], ["Ni", "1a", 0, 0, 0], ["C", "2i", 0.1553, 0.5139, 0.2141], ["C", "2i", 0.2146, 0.3762, 0.2089], ["C", "2i", 0.2185, 0.064, 0.153], ["C", "2i", 0.2563, 0.735, 0.5381], ["C", "2i", 0.3121, 0.5959, 0.1874], ["C", "2i", 0.3285, 0.0108, 0.3642], ["C", "2i", 0.363, 0.3287, 0.5252], ["C", "2i", 0.4308, 0.3198, 0.1773], ["C", "2i", 0.4122, 0.5973, 0.8503], ["C", "2i", 0.4769, 0.8747, 0.358], ["C", "2i", 0.4711, 0.4602, 0.8451], ["C", "2i", 0.4947, 0.8273, 0.8342], ["S", "2i", 0.0313, 0.9555, 0.2102], ["S", "2i", 0.227, 0.1352, 0.9868]], "relaxed_in": "r²SCAN+rVV10", "starting_structure": "a measured one from the Crystallography Open Database"}, "ground_state": {"method": "r²SCAN+rVV10", "program": "our DFT code", "energy_above_hull_meV_per_atom": 161, "magnetic_order": "none"}, "notes_on_the_results": {"notes": ["The remaining notes are on the crystal's structure and ground state.", "Its volume ends 7% smaller and its cell's c ends 6% shorter than in the measured structure from which it began. The calculation leaves out thermal and zero-point expansion.", "In our tests on crystals of molecules, so narrow a gap in r²SCAN+rVV10 was typically 40 to 50% narrower than HSE06's."]}, "run_times": {"this_property": ["Our DFT code, r²SCAN+rVV10 single point with Bader charges (67 atoms, 72 k-points): 55 s on 16 vCPUs (Intel Xeon)."]}}